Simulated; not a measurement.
{"material": "amorphous SiO₂/largely crystalline HfO₂ with an oxide layer of 50% Be and 50% Mg", "family": "dipole layers between amorphous silica and largely crystalline hafnia", "design": {"dopant": "Mg", "codopant": "Be", "share": 50}, "added_cations_1e14_per_cm2": {"Be": 3.63, "Mg": 3.63}, "method": "Learned potentials made this structure. NEP89 quenched the two films, and PET-MAD relaxed them, and then, with every mass set to 25 u, melted the middle of the stack at 5000 K, held it at 3200 K for 4.5 ps, cooled it to 1400 K in 9 ps and then to 100 K, and relaxed it. r²SCAN at 500 eV (PAW, Γ point, dipole correction) then relaxed it for up to 12 steps, towards 0.12 eV/Å. Atoms tagged 0 stayed where the potentials put them, and those tagged 2 moved as one body. The undoped stacks' and crystalline oxides' values were calculated beforehand in the DFT code, with the same PAW files. A threshold shift is the vacuum step of a blank, which is the same stack with a layer of HfO₂, less this stack's.", "check_against_measurements": "This method missed its check: for six elements, differences between mean shifts were 0.32 V off, where 0.25 was allowed and predicting no change gives 0.44. That supports a large change's direction, and not its size. The other quantities are unchecked. No measured shift was compared for Be.", "limits": "There is no silicon channel, gate metal or fixed charge, and the layer was put at the interface by hand. The potentials have no explicit long-range electrostatics. PET-MAD's energies favour large dipoles more than r²SCAN's do, so it probably exaggerates differences between layers. The slab's free faces can set its gap. The melt's height is fixed by an assumed volume for each oxide, which the added thickness mostly repeats.", "note": "This is one small glass. Its step scatters from glass to glass by 0.6 to 1.2 V, depending on the layer, so only the mean of many is a prediction. A state's shares are as the DFT code divides it among the atoms, and another division would give other shares.", "zero_of_the_shifts": "The blank only adds HfO₂ to HfO₂, which should shift nothing, yet its vacuum step lies 0.26 ± 0.05 V from that of the stack with no layer, for an unknown cause. So the zero of these shifts is unsure by about that much, and those from the blank were mostly more negative than the measured ones. This layer's mean shift is negative from the blank and positive from the stack with no layer, so the calculation doesn't show which way it moves a threshold.", "threshold_shift_of_all_cells_V": {"mean": -0.134, "standard_error": 0.073, "cells": 125, "mean_from_the_stack_with_no_layer": 0.137}, "r2SCAN": {"vacuum_step_hafnia_less_silica_eV": -1.917, "slab_gap_eV": 4.408, "highest_filled_state_shares": {"O": 0.94, "Si": 0.02, "Hf": 0.02, "Mg": 0.01, "Be": 0.0}, "lowest_empty_state_shares": {"O": 0.4, "Si": 0.0, "Hf": 0.59, "Mg": 0.0, "Be": 0.0}, "threshold_shift_V": 0.455, "largest_force_left_eV_per_angstrom": 0.081, "dopants": {"Be": {"effective_coordination_number": 2.94, "oxygen_bond_angstrom": 1.544, "share_of_its_oxygens_on_Si": 0.55, "share_of_its_oxygens_on_Hf": 0.45}, "Mg": {"effective_coordination_number": 4.44, "oxygen_bond_angstrom": 2.034, "share_of_its_oxygens_on_Si": 0.62, "share_of_its_oxygens_on_Hf": 0.62}}, "Si_O_Si_bridges": 38, "oxygens_on_one_Si": 20, "O_O_bonds": 0}, "structure_from_the_learned_potentials": {"cell_angstrom": [10.5, 10.5, 28.0], "elements": "O Si O O O O O O O O O O O Si Si Si O O Si Si O O O O Si Si O Si Si O Si O Si O O O O Si O Si Si O O O Si O O O O O Si O O O O O O O Si O Si O Si O O Si Si Si Si O O O Hf O O Hf Hf O O O O O O O O O O O O Hf O O O Hf O Hf O O O O O O Hf O Hf O O Hf Hf Hf O O Hf O O O Hf Hf O O O O Hf O Hf Hf O Hf O Hf O Hf O O Hf Hf O O O Hf O O O Hf Mg O Mg O O O Be O O Mg Be Be O Be Mg O", "tags": "0110011100010000110011011111000110010011100000101001011000011110001100111112112222211121222111121121222111221121222211221121212211222112221112121111111111111111", "positions_angstrom": [[9.02, 7.674, 6.2], [9.879, 8.015, 11.314], [3.299, 7.174, 10.819], [6.569, 7.898, 8.81], [5.704, 0.952, 7.852], [4.001, 9.988, 13.787], [10.37, 3.419, 15.339], [2.452, 1.676, 9.961], [7.184, 9.766, 6.262], [5.627, 4.313, 5.634], [6.888, 3.154, 7.519], [1.982, 0.416, 12.29], [9.786, 10.264, 6.16], [10.114, 6.482, 6.538], [3.222, 9.884, 6.48], [6.782, 3.162, 5.891], [3.609, 7.545, 15.19], [0.19, 5.934, 15.829], [4.653, 4.762, 6.9], [9.652, 3.538, 6.175], [5.686, 6.15, 10.541], [9.684, 4.504, 10.286], [3.261, 10.345, 8.032], [5.884, 2.3, 9.926], [9.527, 4.813, 15.489], [2.034, 6.605, 10.0], [2.05, 9.574, 10.127], [3.778, 6.326, 16.19], [9.175, 4.836, 8.797], [6.327, 1.685, 5.4], [5.993, 0.391, 6.328], [7.153, 10.346, 10.059], [1.634, 9.446, 11.691], [0.166, 2.249, 6.033], [3.303, 5.57, 6.475], [5.24, 8.152, 12.26], [5.41, 5.811, 7.866], [2.508, 6.942, 6.892], [6.612, 9.852, 13.819], [6.528, 1.114, 10.917], [7.66, 8.943, 9.46], [2.224, 7.022, 8.485], [3.272, 8.268, 6.4], [9.987, 6.098, 8.13], [8.67, 9.215, 6.691], [1.891, 0.118, 5.859], [8.44, 8.089, 10.631], [4.352, 3.371, 7.736], [5.311, 0.349, 11.742], [10.084, 5.055, 5.728], [0.534, 0.724, 6.563], [7.568, 1.773, 11.936], [1.067, 7.062, 6.181], [10.425, 9.553, 11.599], [0.617, 2.425, 11.882], [8.748, 9.251, 8.312], [8.274, 3.358, 5.319], [9.363, 3.619, 7.758], [5.638, 2.512, 8.325], [4.327, 5.611, 12.714], [7.931, 9.416, 14.678], [7.804, 9.587, 16.29], [4.64, 6.766, 11.625], [4.597, 10.316, 5.76], [0.81, 0.624, 8.192], [6.348, 6.304, 9.066], [4.266, 4.346, 13.757], [5.306, 9.671, 12.865], [2.168, 0.381, 9.082], [7.698, 5.417, 9.061], [9.19, 10.399, 14.297], [1.982, 5.012, 10.273], [0.529, 7.435, 17.325], [8.022, 7.796, 14.538], [8.518, 4.586, 16.8], [1.92, 0.86, 22.248], [1.855, 10.135, 18.533], [5.171, 6.445, 17.069], [3.669, 7.259, 22.68], [3.669, 10.066, 22.621], [7.168, 10.068, 22.628], [7.171, 2.009, 22.679], [3.67, 4.816, 22.626], [8.948, 1.88, 17.655], [7.228, 3.825, 18.944], [0.445, 8.725, 18.932], [8.91, 4.863, 20.672], [1.798, 8.231, 12.73], [8.918, 7.584, 20.865], [8.919, 0.862, 22.251], [5.418, 10.111, 20.667], [3.668, 5.022, 15.207], [2.527, 6.245, 17.304], [5.201, 10.22, 18.611], [2.23, 3.485, 16.874], [1.92, 6.11, 22.253], [5.199, 9.182, 16.825], [0.308, 5.977, 18.683], [8.908, 10.111, 20.667], [5.878, 1.349, 17.628], [7.167, 4.818, 22.634], [5.418, 4.862, 20.672], [5.421, 0.861, 22.252], [8.699, 5.196, 14.16], [5.556, 4.997, 18.558], [3.604, 9.004, 19.042], [3.669, 2.007, 22.678], [0.17, 3.447, 21.153], [0.661, 4.346, 11.544], [1.83, 4.596, 18.474], [1.917, 4.858, 20.67], [6.863, 9.015, 18.919], [3.671, 8.696, 21.15], [1.92, 2.332, 20.861], [5.42, 7.584, 20.867], [1.917, 10.107, 20.665], [3.609, 9.448, 15.682], [8.795, 5.462, 18.633], [0.167, 10.066, 22.618], [0.17, 7.259, 22.678], [3.533, 1.048, 15.795], [8.98, 7.277, 17.456], [0.17, 8.696, 21.149], [0.686, 1.016, 17.598], [7.17, 3.452, 21.156], [9.909, 1.377, 15.744], [7.171, 7.26, 22.681], [3.67, 3.447, 21.152], [0.212, 3.408, 18.996], [7.266, 2.671, 17.028], [0.171, 2.007, 22.678], [8.918, 6.113, 22.256], [5.422, 2.334, 20.867], [7.038, 6.389, 18.755], [7.026, 7.996, 17.274], [5.42, 6.112, 22.256], [8.92, 2.335, 20.865], [0.168, 4.817, 22.624], [3.469, 1.026, 18.596], [3.902, 2.38, 17.193], [5.455, 3.759, 16.982], [1.919, 7.581, 20.863], [3.735, 3.931, 18.989], [7.169, 8.701, 21.153], [2.796, 1.331, 13.941], [3.021, 3.286, 13.568], [7.279, 2.837, 13.505], [9.828, 7.204, 12.727], [7.997, 2.198, 15.234], [5.655, 3.64, 13.937], [8.743, 6.708, 13.784], [0.915, 1.161, 14.565], [0.578, 7.215, 10.532], [10.388, 0.725, 12.879], [0.954, 6.946, 13.026], [1.809, 1.642, 11.305], [1.144, 5.424, 13.175], [10.297, 2.071, 18.315], [1.704, 4.236, 14.89], [1.859, 9.051, 16.74]]}, "structure_after_r2SCAN": {"cell_angstrom": [10.5, 10.5, 28.0], "elements": "O Si O O O O O O O O O O O Si Si Si O O Si Si O O O O Si Si O Si Si O Si O Si O O O O Si O Si Si O O O Si O O O O O Si O O O O O O O Si O Si O Si O O Si Si Si Si O O O Hf O O Hf Hf O O O O O O O O O O O O Hf O O O Hf O Hf O O O O O O Hf O Hf O O Hf Hf Hf O O Hf O O O Hf Hf O O O O Hf O Hf Hf O Hf O Hf O Hf O O Hf Hf O O O Hf O O O Hf Mg O Mg O O O Be O O Mg Be Be O Be Mg O", "tags": "0110011100010000110011011111000110010011100000101001011000011110001100111112112222211121222111121121222111221121222211221121212211222112221112121111111111111111", "positions_angstrom": [[9.02, 7.674, 6.2], [9.858, 8.092, 11.301], [3.284, 7.286, 10.817], [6.569, 7.898, 8.81], [5.704, 0.952, 7.852], [3.942, 10.128, 13.694], [10.234, 3.621, 15.245], [2.468, 1.692, 9.932], [7.184, 9.766, 6.262], [5.627, 4.313, 5.634], [6.888, 3.154, 7.519], [1.904, 0.519, 12.265], [9.786, 10.264, 6.16], [10.114, 6.482, 6.538], [3.222, 9.884, 6.48], [6.782, 3.162, 5.891], [3.488, 7.73, 15.081], [0.07, 6.136, 15.76], [4.653, 4.762, 6.9], [9.652, 3.538, 6.175], [5.666, 6.192, 10.537], [9.7, 4.544, 10.287], [3.261, 10.345, 8.032], [5.906, 2.338, 9.914], [9.406, 5.019, 15.402], [2.032, 6.671, 10.013], [2.04, 9.603, 10.142], [3.668, 6.514, 16.077], [9.175, 4.836, 8.797], [6.327, 1.685, 5.4], [5.993, 0.391, 6.328], [7.156, 10.36, 10.034], [1.586, 9.537, 11.697], [0.166, 2.249, 6.033], [3.303, 5.57, 6.475], [5.245, 8.247, 12.235], [5.41, 5.811, 7.866], [2.508, 6.942, 6.892], [6.543, 10.026, 13.763], [6.538, 1.135, 10.87], [7.649, 8.95, 9.446], [2.224, 7.022, 8.485], [3.272, 8.268, 6.4], [9.987, 6.098, 8.13], [8.67, 9.215, 6.691], [1.891, 0.118, 5.859], [8.418, 8.108, 10.626], [4.352, 3.371, 7.736], [5.274, 0.418, 11.648], [10.084, 5.055, 5.728], [0.534, 0.724, 6.563], [7.574, 1.778, 11.906], [1.067, 7.062, 6.181], [10.386, 9.642, 11.539], [0.574, 2.507, 11.787], [8.748, 9.251, 8.312], [8.274, 3.358, 5.319], [9.363, 3.619, 7.758], [5.638, 2.512, 8.325], [4.305, 5.741, 12.699], [7.851, 9.617, 14.644], [7.714, 9.849, 16.245], [4.633, 6.868, 11.596], [4.597, 10.316, 5.76], [0.81, 0.624, 8.192], [6.348, 6.304, 9.066], [4.155, 4.472, 13.703], [5.256, 9.78, 12.802], [2.168, 0.381, 9.082], [7.698, 5.417, 9.061], [9.122, 10.557, 14.233], [2.016, 5.079, 10.302], [0.407, 7.666, 17.228], [7.935, 7.996, 14.554], [8.397, 4.792, 16.707], [1.787, 1.126, 22.129], [1.726, 10.375, 18.414], [5.056, 6.654, 16.951], [3.536, 7.525, 22.561], [3.536, 10.332, 22.502], [7.034, 10.334, 22.509], [7.038, 2.275, 22.56], [3.536, 5.082, 22.507], [8.813, 2.119, 17.568], [7.1, 4.06, 18.842], [0.322, 8.971, 18.825], [8.776, 5.129, 20.553], [1.739, 8.35, 12.763], [8.785, 7.85, 20.746], [8.785, 1.128, 22.132], [5.285, 10.377, 20.548], [3.57, 5.179, 15.134], [2.422, 6.445, 17.191], [5.081, 10.445, 18.497], [2.098, 3.684, 16.77], [1.786, 6.377, 22.134], [5.092, 9.392, 16.719], [0.204, 6.218, 18.587], [8.775, 10.378, 20.547], [5.748, 1.578, 17.527], [7.034, 5.085, 22.515], [5.285, 5.129, 20.552], [5.287, 1.127, 22.133], [8.555, 5.418, 14.104], [5.444, 5.228, 18.441], [3.473, 9.239, 18.924], [3.536, 2.273, 22.559], [0.037, 3.713, 21.034], [0.677, 4.432, 11.541], [1.71, 4.823, 18.352], [1.784, 5.124, 20.551], [6.741, 9.253, 18.82], [3.538, 8.963, 21.03], [1.787, 2.598, 20.742], [5.286, 7.85, 20.748], [1.784, 10.373, 20.546], [3.508, 9.629, 15.577], [8.691, 5.692, 18.518], [0.034, 10.332, 22.499], [0.037, 7.525, 22.559], [3.429, 1.236, 15.702], [8.877, 7.511, 17.363], [0.037, 8.962, 21.029], [0.552, 1.259, 17.504], [7.036, 3.718, 21.036], [9.798, 1.574, 15.664], [7.038, 7.526, 22.562], [3.537, 3.714, 21.033], [0.063, 3.664, 18.874], [7.144, 2.888, 16.912], [0.038, 2.274, 22.558], [8.785, 6.379, 22.137], [5.288, 2.6, 20.747], [6.929, 6.616, 18.631], [6.926, 8.223, 17.18], [5.287, 6.378, 22.137], [8.786, 2.602, 20.745], [0.035, 5.083, 22.504], [3.346, 1.255, 18.485], [3.793, 2.595, 17.078], [5.341, 3.986, 16.873], [1.786, 7.847, 20.744], [3.611, 4.157, 18.873], [7.036, 8.967, 21.033], [2.678, 1.515, 13.862], [2.875, 3.465, 13.467], [7.109, 2.866, 13.417], [9.775, 7.38, 12.759], [7.878, 2.362, 15.141], [5.497, 3.673, 13.894], [8.645, 6.915, 13.767], [0.802, 1.381, 14.483], [0.563, 7.251, 10.561], [10.28, 0.872, 12.783], [0.877, 7.079, 13.048], [1.763, 1.71, 11.237], [1.058, 5.559, 13.163], [10.16, 2.321, 18.207], [1.582, 4.393, 14.829], [1.745, 9.278, 16.637]]}, "run_times": ["melt and quench of 2 cells with the learned potential PET-MAD, 64 runs (160 atoms): 2,148 to 7,943 s each on 4 vCPUs (AMD EPYC, Intel Xeon).", "r²SCAN relaxation, 126 runs (160 atoms): 101 to 791 s each on 16 vCPUs (AMD EPYC, Intel Xeon).", "HSE06 single point, 4 runs (160 atoms): 426 to 880 s each on 16 vCPUs (AMD EPYC, Intel Xeon)."]}